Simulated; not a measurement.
{"formula": "La2MgZn4Si3", "space_group": "P-4m2", "property": "relaxed structure and formation energy", "method": {"name": "r²SCAN", "program": "dft", "known_error": "On alloys and other crystals with few anions or none in our tests, it missed measured formation enthalpies by 0.05 eV per atom and volumes by 1.5% on average. Its competing phases and elements may have used any of our builds. Put on one zero, their energies agreed within 0.13 meV per atom in nine of ten, but about one magnetic run in fifty ended in another state."}, "notes": ["A learned potential took the relaxation's first steps, and DFT finished it. No distortion of lower symmetry was looked for, except any that an order of spins or orbitals brings, so the crystal may be unstable against one.", "The hull is built from a list of measured and predicted phases of these elements, in the same method. Most of those were relaxed by a learned potential and then loosely by DFT, which in a few left the potential's cell as it was.", "The states at the Fermi level are averaged over about 0.1 eV.", "A label such as Zn1 counts that element's sites, in the structure's order.", "Our list of phases has no other structure of this formula, so none was compared."], "values": {"formation_energy_eV_per_atom": -0.459, "energy_above_hull_meV_per_atom": 66, "cohesive_energy_eV_per_atom": 3.4, "band_gap_eV": 0.0, "states_at_fermi_level_per_eV_per_atom": 0.21, "unenhanced_sommerfeld_coefficient_mJ_per_K2_per_mol_of_atoms": 0.5, "density_g_per_cm3": 5.6, "volume_Å3_per_atom": 19.21, "magnetic_order": "none", "dimensions_of_bonding": 3, "is_polar": false, "nearest_neighbours_Å": {"Zn–Si": 2.43, "Mg–Zn": 2.6, "La–Si": 3.22}, "neighbours": {"La": "6 Si (4 at 3.22 and 2 at 3.49 Å), 8 Zn (4 at 3.26 and 4 at 3.32 Å) and 2 Mg at 3.49 Å [1 more Si at 3.95 Å]", "Mg": "4 Zn at 2.60 Å, 4 Si at 3.00 Å and 4 La at 3.49 Å [distorted cuboctahedron]", "Zn1 and Zn2": "4 Si at 2.54 Å, 4 Zn at 3.00 Å and 4 La at 3.32 Å", "Zn3": "3 Si (1 at 2.43 and 2 at 2.60 Å), 2 Mg at 2.60 Å and 4 La at 3.26 Å", "Si1": "4 Zn at 2.60 Å, 4 Mg at 3.00 Å and 4 La at 3.49 Å [distorted cuboctahedron]", "Si2": "5 Zn (1 at 2.43 and 4 at 2.54 Å) and 4 La at 3.22 Å"}, "lowest_mixture_of_other_formulas": [{"formula": "La3Zn2Si4", "space_group": "C2/m", "share_of_atoms": 0.4, "formation_energy_eV_per_atom": -0.773, "structure_is_from": "Alexandria"}, {"formula": "La2Zn6Si3", "space_group": "P-62m", "share_of_atoms": 0.367, "formation_energy_eV_per_atom": -0.476, "structure_is_by_analogy": true}, {"formula": "MgZn2", "space_group": "P6_3/mmc", "share_of_atoms": 0.167, "formation_energy_eV_per_atom": -0.165, "structure_is_from": "the Materials Project"}, {"formula": "Mg2Si", "space_group": "Fm-3m", "share_of_atoms": 0.067, "formation_energy_eV_per_atom": -0.204, "structure_is_from": "the Materials Project"}], "energy_above_that_mixture_meV_per_atom": 66}, "structure": {"cell": {"a": 4.247, "c": 10.648}, "sites": [["La", "2g", 0, 0.5, 0.2601], ["Mg", "1a", 0, 0, 0], ["Zn", "1c", 0.5, 0.5, 0.5], ["Zn", "1d", 0, 0, 0.5], ["Zn", "2g", 0, 0.5, 0.8589], ["Si", "1b", 0.5, 0.5, 0], ["Si", "2g", 0, 0.5, 0.6308]], "relaxed_in": "r²SCAN", "before_relaxation": {"source": "a calculated one from the Alexandria database", "space_group": "P-4m2", "cell": {"a": 4.267, "c": 10.701}, "sites": [["La", "2g", 0, 0.5, 0.2598], ["Mg", "1a", 0, 0, 0], ["Zn", "1c", 0.5, 0.5, 0.5], ["Zn", "1d", 0, 0, 0.5], ["Zn", "2g", 0, 0.5, 0.8595], ["Si", "1b", 0.5, 0.5, 0], ["Si", "2g", 0, 0.5, 0.6322]]}}, "notes_on_the_results": {"notes": ["The formation energy is relative to double hcp La, hcp Mg, hcp Zn and diamond Si.", "No lower state came from starting with parallel spins.", "It has no gap, as the valence and conduction bands overlap, by at least 0.66 eV."]}, "run_times": {"relaxation_and_ground_state": ["The learned potential PET-MAD, first guess at the structure, which DFT may not use (10 atoms): 12 s on 4 vCPUs (Intel Xeon).", "r²SCAN single point, 5 runs (10 atoms): from 8 s (196 k-points, light settings) to 19 s (432 k-points) on 4 vCPUs (AMD EPYC), summing to 76 s.", "r²SCAN relaxation (10 atoms, 196 k-points, 5 steps): 21 s on 4 vCPUs (AMD EPYC).", "r²SCAN single point with band energies, 2 runs (10 atoms, 256 k-points): 12 s (bands at 115 k-points) and 15 s (bands at 378 k-points) on 16 vCPUs (AMD EPYC).", "r²SCAN single point with band energies, 2 runs (10 atoms, 256 k-points): 18 s (bands at 25 k-points) and 18 s (bands at 10 k-points) on 4 vCPUs (AMD EPYC).", "Together these used 17 vCPU-minutes."]}}